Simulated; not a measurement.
{"formula": "PtCu2Zn6", "space_group": "P-3m1", "property": "plasma frequency and Fermi velocity", "method": {"name": "r²SCAN", "program": "The DFT code and BoltzTraP2 26.3.1", "known_error": "In our tests on 28 metals, its plasma frequencies missed the measured ones by 13% in the median and were mostly too high, most of all in the magnets Fe and FeSn, at 1.7 and 2.6 times the measured."}, "notes": ["BoltzTraP2 interpolated the bands from 564 irreducible k-points. The sums over the Fermi surface are at 300 K, without spin–orbit coupling. The plasma frequency is Drude's, unscreened. All electrons are taken to have one mean free path λ, which isn't calculated. Correlations that make electrons heavier are left out."], "structure": {"cell": {"a": 4.213, "c": 7.844}, "sites": [["Pt", "1a", 0, 0, 0], ["Cu", "2d", "1/3", "2/3", 0.2133], ["Zn", "2c", 0, 0, 0.3292], ["Zn", "2d", "1/3", "2/3", 0.5416], ["Zn", "2d", "1/3", "2/3", 0.8814]], "relaxed_in": "r²SCAN", "starting_structure": "a calculated one from the Alexandria database"}, "values": {"plasma_frequency_eV": 7.42, "rms_fermi_velocity_1e5_m_per_s": 12.2, "resistivity_times_mean_free_path_1e-16_ohm_m2": 11.1, "lowest_plasma_frequency_eV": 6.65, "highest_plasma_frequency_eV": 7.77, "resistivity_times_mean_free_path_along_best_axis_1e-16_ohm_m2": 10.2, "resistivity_times_mean_free_path_along_worst_axis_1e-16_ohm_m2": 13.3}, "ground_state": {"method": "r²SCAN", "program": "dft", "energy_above_hull_meV_per_atom": 72, "magnetic_order": "none"}, "notes_on_the_results": {"notes": ["The plasma frequency is 7.77 eV in the ab plane and 6.65 along c, with a root mean square of 7.42. On their own k-mesh, these sums have 0.19 states per eV and atom at the Fermi level.", "The resistivity times λ is 10.2 × 10⁻¹⁶ Ω m² in the ab plane and 13.3 along c, with a harmonic mean of 11.1."]}, "run_times": {"this_property": ["r²SCAN single point with band energies (9 atoms, 450 k-points, bands at 84 k-points): 19 s on 4 vCPUs (AMD EPYC).", "r²SCAN single point with band energies, 4 runs (9 atoms, 450 k-points): from 10 s (bands at 202 k-points) to 13 s (bands at 320 k-points) on 16 vCPUs (AMD EPYC), summing to 49 s.", "BoltzTraP2, band interpolation and Boltzmann transport, 3 runs (9 atoms, 6 bands): from 13 s (564 irreducible k-points) to 15 s (202 irreducible k-points) on 4 vCPUs (AMD EPYC), summing to 42 s.", "Together these used 17 vCPU-minutes."]}}